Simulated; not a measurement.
{"formula": "Pd8Au2Te", "space_group": "C2/m", "property": "band gap", "method": {"name": "HSE06, without phonons or spin–orbit coupling", "program": "dft", "known_error": "In our tests HSE06 closed several narrow gaps, of up to 0.3 eV, and an optical one of 0.75 eV. A zero can also be false where the real crystal has a lower symmetry."}, "notes": ["The calculation keeps the crystal's symmetry, so it could miss a gap that needs orbitals or charges to order, or atoms to pair."], "structure": {"cell": {"a": 14.291, "b": 4.115, "c": 6.121, "beta": 103.31}, "sites": [["Pd", "4i", 0.0899, 0, 0.4516], ["Pd", "4i", 0.178, 0, 0.9088], ["Pd", "4i", 0.3579, 0, 0.8154], ["Pd", "4i", 0.4579, 0, 0.2704], ["Au", "4i", 0.2753, 0, 0.3596], ["Te", "2a", 0, 0, 0]], "relaxed_in": "r²SCAN", "starting_structure": "a calculated one from the Alexandria database"}, "values": {"band_gap_eV": 0.0, "band_gap_with_spin_orbit_eV": null}, "ground_state": {"method": "r²SCAN", "program": "dft", "energy_above_hull_meV_per_atom": 6, "band_gap_eV": 0.0, "band_gap_with_spin_orbit_eV": 0.0, "magnetic_order": "none"}, "notes_on_the_results": {"notes": ["HSE06 with spin–orbit coupling wasn't run, since so plain a metal would have no gap with it either."]}, "run_times": {"this_property": ["HSE06 single point with band energies (11 atoms, 100 k-points, bands at 12 k-points): 43 s on 16 vCPUs (AMD EPYC).", "HSE06 single point (11 atoms, 100 k-points): 27 s on 16 vCPUs (AMD EPYC).", "Together these used 19 vCPU-minutes."]}}